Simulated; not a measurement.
{"formula": "Rb3K(SeO3)2", "space_group": "P-3m1", "property": "band gap", "method": {"name": "HSE06, without phonons or spin–orbit coupling, but for the values that name the coupling", "program": "dft", "known_error": "In our tests on crystals other than halides to which it gave 4 to 6 eV, HSE06 missed 14 measured band gaps by 0.4 eV on average, nearly always too narrow, and 28 edges of absorption by as much, either way."}, "values": {"band_gap_eV": 5.65, "gap_type": "indirect", "valence_top_at": "A", "conduction_bottom_at": "K", "least_direct_gap_eV": 5.86, "least_direct_gap_at": "K", "band_gap_with_spin_orbit_eV": 5.65}, "structure": {"cell": {"a": 6.249, "c": 7.385}, "sites": [["Rb", "1a", 0, 0, 0], ["Rb", "2d", "1/3", "2/3", 0.3508], ["K", "1b", 0, 0, 0.5], ["Se", "2d", "1/3", "2/3", 0.8201], ["O", "6i", 0.1918, 0.8082, 0.7222]], "relaxed_in": "r²SCAN", "starting_structure": "a calculated one from the Open Quantum Materials Database"}, "ground_state": {"method": "r²SCAN", "program": "dft", "energy_above_hull_meV_per_atom": 0, "band_gap_eV": 4.71, "magnetic_order": "none"}, "notes_on_the_results": {"notes": ["Spin–orbit coupling doesn't change the gap in r²SCAN on this structure, and so is taken not to change HSE06's."]}, "run_times": {"this_property": ["HSE06 single point with band energies (12 atoms, 18 k-points, bands at 2 k-points): 13 s on 16 vCPUs (Intel Xeon).", "r²SCAN+SOC single point with band energies (12 atoms, 36 k-points, with a search for the band edges over many further k-points): 13 s on 16 vCPUs (Intel Xeon).", "Together these used 6.9 vCPU-minutes.", "Of these, the runs added for a study of the band edges with spin–orbit coupling (methods run: r²SCAN+SOC) used 3.5 vCPU-minutes.", "A calculation may also rest on runs that weren't added for it."]}}